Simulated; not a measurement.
{"formula": "BaY2F8", "space_group": "I-42m", "property": "refractive index and optical absorption", "method": {"name": "r²SCAN by independent particles, moved to HSE06's gap, without excitons, local fields, phonons or spin–orbit coupling", "program": "dft", "known_error": "In our tests on 54 crystals with direct gaps over 1.2 eV, it missed the refractive index measured below the gap by 3% on average, while Abbe numbers were about a quarter too high, and absorption near the edge was often only half the measured."}, "notes": ["The onsets rest on HSE06's gap, which is too narrow in such halides, and leave out excitons, which lower a real edge and so take back part of that error. In our tests on five, that gap lay from 1.5 eV under the measured edge of absorption to 0.3 above it.", "The remaining notes are on the crystal's structure and ground state.", "The gap of a halide in r²SCAN is typically 25 to 35% too narrow, by our tests."], "values": {"refractive_index_at_long_wavelengths": 1.46, "electronic_permittivity": 2.12, "refractive_index_at_589_nm": 1.46, "birefringence_at_long_wavelengths": 0.0, "birefringence_at_589_nm": 0.0, "abbe_number": 91, "onset_of_direct_absorption_at_1_per_μm_eV": 9.31, "onset_above_band_gap_eV": 0.14, "onset_of_direct_absorption_at_10_per_μm_eV": 10.19, "direct_absorption_at_589_nm_per_μm": 0, "efficiency_of_an_ideal_solar_cell_0.5_μm_thick_by_direct_absorption_percent": 0.0}, "measured": ["Measured on BaY2F8 (monoclinic, C2/m): refractive index 1.51 (at 1000 nm, average over directions)."], "structure": {"cell": {"a": 5.367, "c": 13.455}, "sites": [["Ba", "2a", 0, 0, 0], ["Y", "4e", 0, 0, 0.311], ["F", "8i", 0.2059, 0.2059, 0.1912], ["F", "8i", 0.2063, 0.2063, 0.4143]], "relaxed_in": "r²SCAN", "starting_structure": "a calculated one from the Materials Project"}, "ground_state": {"method": "r²SCAN", "program": "dft", "energy_above_hull_meV_per_atom": 138, "magnetic_order": "none"}, "notes_on_the_results": {"notes": ["Every transition is moved up by 1.34 eV, which makes the least direct gap 9.24 eV, as in HSE06. The band gap in HSE06 is 9.16 eV, and without phonons nothing is absorbed between the two.", "The transition across r²SCAN's least direct gap, at Γ, is weak: its Kane energy 2|p|²/m is 0.98 eV, as a mean over polarisations (1.5 across c and 0.00 along c). That is summed over the 2 transitions within about 0.03 eV of the lowest. The first transition at that point whose mean Kane energy is 1 eV or more lies 0.05 eV higher.", "The polarisations' onsets lie close together: their spread, from where one reaches 1 per μm to where all do, is 0.01 eV.", "Up to 16 eV, the mean ε₂, smoothed by 0.1 eV, has peaks of 2.6 at 11.2 eV and 2.7 at 13.2 eV.", "The remaining notes are on the crystal's structure and ground state.", "The crystal's relaxation began in space group I-4 with 11 atoms in the primitive cell, and ended within 0.03 Å of the higher symmetry of space group I-42m.", "The crystal lies 138 meV per atom above another structure of this formula, one from the Materials Project in space group C2/m."]}, "run_times": {"this_property": ["HSE06 single point with band energies (11 atoms, 32 k-points, bands at 2 k-points): 16 s on 16 vCPUs (Intel Xeon).", "r²SCAN single point with independent-particle optics (11 atoms, 128 k-points, 107 bands, k·p interpolation between the k-points): 86 s on 4 vCPUs (Intel Xeon).", "r²SCAN single point with independent-particle optics (11 atoms, 128 k-points, 1 k-point for the optics, 47 empty bands): 37 s on 4 vCPUs (Intel Xeon).", "Together these used 12 vCPU-minutes."]}}